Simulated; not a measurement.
{"formula": "La3Ag3Al", "space_group": "C2/m", "property": "plasma frequency and Fermi velocity", "method": {"name": "r²SCAN", "program": "The DFT code and BoltzTraP2 26.3.1", "known_error": "In our tests on 28 metals, its plasma frequencies missed the measured ones by 13% in the median and were mostly too high, most of all in the magnets Fe and FeSn, at 1.7 and 2.6 times the measured."}, "notes": ["BoltzTraP2 interpolated the bands from 3634 irreducible k-points. The sums over the Fermi surface are at 300 K, without spin–orbit coupling. The plasma frequency is Drude's, unscreened. All electrons are taken to have one mean free path λ, which isn't calculated. Correlations that make electrons heavier are left out.", "These are the figures of the magnetic order that is given, and can change much with that order."], "caution": "The crystal's structure or ground state is in some doubt; see the notes after the results.", "values": {"plasma_frequency_eV": 2.32, "rms_fermi_velocity_1e5_m_per_s": 2.43, "resistivity_times_mean_free_path_1e-16_ohm_m2": 24.5, "lowest_plasma_frequency_eV": 1.9, "highest_plasma_frequency_eV": 2.88, "resistivity_times_mean_free_path_along_best_axis_1e-16_ohm_m2": 16.6, "resistivity_times_mean_free_path_along_worst_axis_1e-16_ohm_m2": 34.4, "spin_polarisation_of_current_percent": 1}, "structure": {"cell": {"a": 11.247, "b": 4.526, "c": 15.739, "beta": 109.05}, "sites": [["La", "4i", 0.0357, 0, 0.3888], ["La", "4i", 0.1009, 0, 0.9187], ["La", "4i", 0.2565, 0, 0.2363], ["Ag", "4i", 0.3623, 0, 0.4588], ["Ag", "4i", 0.3893, 0, 0.9222], ["Ag", "4i", 0.4511, 0, 0.7601], ["Al", "4i", 0.2521, 0, 0.5996]], "relaxed_in": "r²SCAN", "starting_structure": "a calculated one from the Alexandria database"}, "ground_state": {"method": "r²SCAN", "program": "dft", "energy_above_hull_meV_per_atom": 49, "magnetic_order": "ferromagnetic", "kind_of_order_is_decided_in_this_method": false}, "notes_on_the_results": {"notes": ["The plasma frequency is 2.88 eV along b, 2.06 normal to the bc plane and 1.90 along c, with a root mean square of 2.32.", "The resistivity times λ is 16.6 × 10⁻¹⁶ Ω m² along b, 30.1 at 2° from the normal to the bc plane and 34.4 at 2° from c, with a harmonic mean of 24.5.", "The mean plasma frequency is 1.65 eV for the majority spin and 1.63 eV for the minority spin, which add in squares. In these sums the two spins have 0.50 and 0.45 states per eV and atom, with root-mean-square velocities of 2.38 and 2.48 × 10⁵ m/s. With one relaxation time, the current's spin polarisation is 1%, in favour of the majority spin.", "The remaining notes are on the crystal's structure and ground state.", "The magnetic order is undecided, since a rougher run with opposed spins, which are slight within the atomic spheres, ended near or below parallel spins and wasn't followed up. DFT often gives a metal weak moments that the real one lacks, so this one's may not be real."]}, "run_times": {"this_property": ["r²SCAN single point with band energies, 18 runs (14 atoms, 288 k-points, spin-polarised): from 85 s (bands at 364 k-points) to 6.2 min (bands at 320 k-points) on 16 vCPUs, summing to 57 min.", "BoltzTraP2, band interpolation and Boltzmann transport, 4 runs (14 atoms, 22 bands): from 4 s (64 irreducible k-points) to 10 s (1,093 irreducible k-points) on 4 vCPUs (AMD EPYC), summing to 24 s.", "BoltzTraP2, band interpolation and Boltzmann transport (14 atoms, 22 bands, 3,634 irreducible k-points): 41 s on 32 vCPUs (Intel Xeon).", "Together these used 16 vCPU-hours."]}}